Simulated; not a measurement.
{"material": "amorphous Ge₂₃In₅Te₇₂", "nominal_atomic_percent": {"Ge": 23.0, "In": 5.0, "Te": 72.0}, "how_its_cells_were_made": "A learned potential (a NEP) cooled 6 melts of about 100 atoms (starting temperature 1200 K) at 0.7 K/ps, under 0.3 GPa, and another, PET-MAD, annealed them. VASP, in r²SCAN+rVV10 without spin, then relaxed each glass's atoms and volume at 0 K. The melts were cooled under a load, which was chosen to bring six trial glasses near their measured densities. So fast a quench leaves more disorder than a real glass has, and the composition may really crystallise or unmix.", "cell": "Number 5 of 6. One cell's values scatter about the glass's.", "atoms_in_the_cell": {"Ge": 23, "In": 4, "Te": 71}, "structure": {"method": "A learned potential's quench, last relaxed in r²SCAN+rVV10 by our DFT code.", "cubic_cell_side_angstrom": 15.032, "positions_angstrom": {"Ge": [[1.39, 2.35, 0.32], [5.45, 4.19, 5.8], [6.86, 11.81, 3.19], [3.18, 13.42, 6.26], [3.67, 9.11, 2.57], [3.62, 0.2, 13.52], [13.0, 8.59, 4.71], [7.68, 7.36, 6.7], [10.38, 8.29, 13.9], [7.97, 4.39, 14.14], [14.83, 6.65, 8.35], [1.55, 5.45, 1.12], [10.87, 5.35, 6.77], [3.22, 10.63, 0.42], [11.84, 14.47, 8.19], [14.47, 2.99, 6.73], [8.69, 4.26, 4.21], [10.24, 10.34, 2.13], [11.76, 12.74, 11.1], [13.74, 6.7, 12.45], [3.96, 10.39, 11.32], [6.85, 9.65, 9.37], [10.85, 1.74, 14.12]], "In": [[5.74, 3.1, 11.75], [0.22, 13.29, 14.1], [5.13, 14.31, 9.92], [6.86, 10.26, 14.77]], "Te": [[2.78, 12.31, 3.94], [12.49, 7.53, 7.24], [1.96, 12.09, 8.09], [13.08, 5.07, 14.41], [6.37, 11.79, 10.9], [10.83, 3.34, 2.92], [12.7, 4.53, 4.76], [5.16, 7.01, 2.0], [12.58, 6.74, 2.87], [0.56, 14.42, 3.25], [5.37, 12.38, 0.9], [6.65, 3.48, 2.82], [7.78, 9.3, 2.31], [0.16, 3.48, 2.31], [3.37, 5.15, 2.94], [11.1, 1.52, 6.82], [11.53, 7.83, 11.58], [13.42, 0.36, 4.83], [9.09, 0.66, 10.53], [1.25, 8.72, 8.59], [9.5, 13.42, 8.91], [11.23, 14.03, 2.99], [9.5, 13.51, 5.12], [8.13, 0.49, 3.72], [5.78, 0.8, 5.25], [2.06, 4.37, 13.8], [1.76, 7.88, 4.04], [9.11, 10.46, 13.14], [4.64, 8.93, 13.67], [8.8, 2.39, 0.69], [14.5, 5.09, 10.44], [4.49, 8.67, 9.28], [8.36, 5.99, 8.84], [6.15, 1.78, 9.04], [3.93, 3.36, 8.23], [0.82, 7.96, 0.78], [0.64, 0.84, 8.09], [4.89, 10.42, 4.57], [14.75, 10.26, 10.53], [2.28, 1.68, 11.85], [13.16, 14.95, 10.37], [13.34, 11.59, 13.0], [9.75, 12.63, 1.01], [1.17, 5.07, 6.83], [12.48, 3.38, 8.54], [5.23, 6.86, 6.13], [8.53, 3.76, 11.69], [6.04, 0.23, 12.71], [12.11, 9.04, 0.78], [14.86, 12.3, 1.62], [5.76, 13.46, 6.76], [13.29, 12.92, 6.69], [12.62, 11.01, 8.88], [5.38, 4.39, 14.3], [12.03, 3.42, 12.43], [12.72, 0.86, 0.71], [8.31, 8.04, 10.83], [3.35, 0.8, 1.0], [2.81, 12.78, 13.01], [4.25, 5.08, 10.34], [0.1, 10.08, 4.66], [14.72, 1.06, 13.7], [10.05, 14.54, 12.92], [2.16, 14.16, 10.09], [9.31, 6.82, 4.67], [2.51, 0.93, 6.02], [8.14, 9.92, 7.09], [11.02, 10.37, 4.63], [8.89, 6.61, 0.19], [7.99, 3.59, 6.66], [1.03, 7.82, 13.03]]}}, "density": {"method": "The volume that VASP's r²SCAN+rVV10 gave after the learned potential's quench.", "known_error": "It was about 4% under the measured density in 32 chalcogenide glasses and films.", "g_per_cm3": 5.47}, "thermal_conductivity": {"method": "Calculated by the harmonic theory of Allen and Feldman, in r²SCAN+rVV10 without spin, by our plane-wave PAW DFT code. That relaxed the cell's atoms again at its volume, to 0.003 eV/Å, and found its force constants by perturbation theory, at 300 eV and Γ. They were interpolated to 4×4×4 wavevectors. The long-ranged forces of the Born charges are left out in this cell, where the filled and empty levels at that k-point, which may be a defect's, lie within 0.5 eV, and the levels there are smeared by 0.05 eV. A mode's diffusivity sums its couplings to the others by the heat flux, and we gave that sum's delta function a Gaussian's standard deviation of 0.28 meV, which is four spacings of the lower half of the modes. The modes have Bose–Einstein statistics, and the structure is frozen at every temperature. Anharmonicity, the long free paths of sound waves, any electrons' heat and a film's interfaces are left out.", "known_error": "It usually reads low, and it failed its check on changes. For about 35 chalcogenide glasses and films at room temperature, it gave a median of about 0.75 of the measured value, and 0.6 to 1.15 for eight in ten. Most bulk selenides read about 0.7, as did Ge₂Sb₂Te₅, the best-measured film, while one laboratory's films and two Te-rich glasses mostly read high. It followed the changes among bulk Ge–Ga–Se glasses, but among like tellurides it did worse than assuming none. Other temperatures are unchecked, and many such glasses soften or crystallise below 600 K.", "at_300_k_w_per_m_k": 0.13, "along_x_y_and_z_at_300_k_w_per_m_k": [0.132, 0.122, 0.135], "by_temperature_w_per_m_k": {"100 K": 0.123, "150 K": 0.127, "200 K": 0.129, "250 K": 0.129, "300 K": 0.13, "400 K": 0.13, "500 K": 0.13, "600 K": 0.13}}, "run_times": ["r²SCAN+rVV10 relaxation, perturbation theory and Allen–Feldman sums in our DFT code (98 atoms): 3,047 s on 16 vCPUs (AMD EPYC)."]}